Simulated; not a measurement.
{"formula": "Y2ScSb3", "space_group": "C2/m", "property": "orbital make-up of the electronic states", "method": {"name": "r²SCAN+rVV10, with Löwdin's projections of the states", "program": "our DFT code", "known_error": "In our tests on 61 crystals, our DFT code and VASP agreed within 0.05 eV on a centre and 1 point on a share nine times in ten, but another choice of orbitals often changes a share by 10 to 60% of itself, and typically moves a centre by 0.1 eV, or by 0.3 for an early metal's d and 0.7 for a metal's p."}, "notes": ["Our DFT code projects the states on free atoms' orbitals, made orthogonal by Löwdin's method, and our own script averages over energy, so counts and shares are approximate.", "A shell's centre is the mean energy of the middle 80% of its filled states, over all its element's atoms, and its marks are the means around their 10% and 90% points. Its count includes its share of the bonds, so a formally empty shell has one too.", "Energies are from the Fermi level, and states are counted down to −17 eV. A shell may have gaps between its marks, so its centre is a mean and needn't be a level. Weight in a distant band can pull a mark far out, and the centre too.", "Densities of states are of both spins, and are converged to about 5%, except beside narrow peaks and in dips. Those at the Fermi level are averaged over about 0.1 eV, so beside a steep edge they take in its tail.", "The rest of the states lies in shells that aren't named, such as most elements' outer s, or in no orbital, as between the atoms. Most metals' empty p shells aren't projected on, so their neighbours' counts and shares take in part of that weight.", "The d shells of Y and Sc are wide enough to take in part of the neighbours' states, so their weight in the filled states and at the Fermi level can be too high.", "These states are calculated without spin–orbit coupling, which would split Sb 5p."], "structure": {"cell": {"a": 7.445, "b": 12.893, "c": 7.449, "beta": 109.48}, "sites": [["Y", "2a", 0, 0, 0], ["Y", "2d", 0, 0.5, 0.5], ["Y", "4g", 0, 0.3364, 0], ["Sc", "4h", 0, 0.1677, 0.5], ["Sb", "4i", 0.2375, 0, 0.738], ["Sb", "8j", 0.2488, 0.1707, 0.2589]], "relaxed_in": "r²SCAN+rVV10", "starting_structure": "a calculated one from the Alexandria database"}, "values": {"filled_shells": {"Y 4d": {"electrons_per_atom": 2.0, "centre_eV": null, "lower_mark_eV": null, "upper_mark_eV": -1.1}, "Sc 3d": {"electrons_per_atom": 1.7, "centre_eV": -2.07, "lower_mark_eV": null, "upper_mark_eV": -1.0}, "Sb 5s": {"electrons_per_atom": 1.5, "centre_eV": -9.19, "lower_mark_eV": -9.8, "upper_mark_eV": -8.2}, "Sb 5p": {"electrons_per_atom": 3.9, "centre_eV": -2.34, "lower_mark_eV": -3.8, "upper_mark_eV": -1.2}}, "states_at_the_fermi_level_per_eV_per_atom": 0.12, "mean_states_per_eV_per_atom_in_ranges_from_the_fermi_level": {"−1.5 to 0 eV": 0.39, "−0.3 to 0 eV": 0.11, "0 to 0.3 eV": 0.14, "0 to 1.5 eV": 0.36}, "shares_at_the_fermi_level_percent": {"Y 4d": 41, "Sb 5p": 34, "Sc 3d": 21, "the rest": 3}, "states_at_the_fermi_level_per_eV_per_atom_of_its_element": {"Y 4d": 0.15, "Sc 3d": 0.16, "Sb 5s": 0.001, "Sb 5p": 0.084}}, "ground_state": {"method": "r²SCAN+rVV10", "program": "our DFT code", "energy_above_hull_meV_per_atom": 13, "magnetic_order": "none"}, "notes_on_the_results": {"notes": ["Part of Y 4d lies far down, among the s bands, which pull its lower mark down to −7.9 eV, and can pull its centre too, which comes out at −2.63 eV, so neither is given as a value.", "Part of Sc 3d lies far down, among the s bands, which pull its lower mark down to −5.9 eV, so that isn't given as a value.", "Within 1.5 eV of the Fermi level the density of states, per eV and atom and averaged over about 0.1 eV, is highest (1.09) at the lower end of that range. Within 1.5 eV of the Fermi level it is lowest (0.11) at −0.25 eV."]}, "run_times": {"this_property": ["Our DFT code, r²SCAN+rVV10 single point with density of states (12 atoms, 180 k-points, 1,210-point k-mesh for the density of states): 2.0 min on 16 vCPUs (Intel Xeon)."]}}